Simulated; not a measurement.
{"formula": "Li2Al2SeS3", "space_group": "C2", "property": "band gap", "method": {"name": "HSE06, without phonons or spin–orbit coupling, but for the values that name the coupling", "program": "dft", "known_error": "In our tests on crystals other than halides to which it gave 4 to 6 eV, HSE06 missed 14 measured band gaps by 0.4 eV on average, nearly always too narrow, and 28 edges of absorption by as much, either way."}, "values": {"band_gap_eV": 4.36, "gap_type": "direct", "valence_top_at": "Γ", "conduction_bottom_at": "Γ", "least_direct_gap_eV": 4.36, "band_gap_with_spin_orbit_eV": 4.33}, "structure": {"cell": {"a": 11.726, "b": 5.616, "c": 5.679, "beta": 118.18}, "sites": [["Li", "4c", 0.1315, 0, 0.871], ["Al", "4c", 0.1272, 0.517, 0.3829], ["Se", "2a", 0, 0.2794, 0], ["S", "2b", 0, 0.7362, 0.5], ["S", "4c", 0.25, 0.2644, 0.7189]], "relaxed_in": "r²SCAN", "starting_structure": "a calculated one from the Open Quantum Materials Database"}, "ground_state": {"method": "r²SCAN", "program": "dft", "energy_above_hull_meV_per_atom": 5, "band_gap_eV": 3.84, "magnetic_order": "none"}, "notes_on_the_results": {"notes": ["The gap with spin–orbit coupling is HSE06's, less the 0.03 eV that the coupling takes from the gap in r²SCAN on this structure."]}, "run_times": {"this_property": ["HSE06 single point with band energies (8 atoms, 32 k-points, bands at 5 k-points): 7 s on 16 vCPUs (AMD EPYC).", "r²SCAN+SOC single point with band energies (8 atoms, 60 k-points, with a search for the band edges over many further k-points): 20 s on 16 vCPUs (Intel Xeon).", "Together these used 7.2 vCPU-minutes.", "Of these, the runs added for a study of the band edges with spin–orbit coupling (methods run: r²SCAN+SOC) used 5.3 vCPU-minutes.", "A calculation may also rest on runs that weren't added for it."]}}